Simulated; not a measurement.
{"formula": "NiCu7", "space_group": "Fm-3m", "property": "plasma frequency and Fermi velocity", "method": {"name": "r²SCAN", "program": "The DFT code and BoltzTraP2 26.3.1", "known_error": "In our tests on 28 metals, its plasma frequencies missed the measured ones by 13% in the median and were mostly too high, most of all in the magnets Fe and FeSn, at 1.7 and 2.6 times the measured."}, "notes": ["BoltzTraP2 interpolated the bands from 195 irreducible k-points. The sums over the Fermi surface are at 300 K, without spin–orbit coupling. The plasma frequency is Drude's, unscreened. All electrons are taken to have one mean free path λ, which isn't calculated. Correlations that make electrons heavier are left out."], "structure": {"cell": {"a": 7.119}, "sites": [["Ni", "4a", 0, 0, 0], ["Cu", "4b", 0.5, 0.5, 0.5], ["Cu", "24d", 0, 0.25, 0.25]], "relaxed_in": "r²SCAN", "starting_structure": "a calculated one from the Alexandria database"}, "values": {"plasma_frequency_eV": 6.32, "rms_fermi_velocity_1e5_m_per_s": 7.62, "resistivity_times_mean_free_path_1e-16_ohm_m2": 9.86}, "ground_state": {"method": "r²SCAN", "program": "dft", "energy_above_hull_meV_per_atom": 6, "magnetic_order": "none"}, "run_times": {"this_property": ["r²SCAN single point with band energies, 3 runs (8 atoms, 8×8×8 k-mesh): from 9 s (bands at 35 k-points) to 13 s (bands at 195 k-points) on 4 vCPUs (AMD EPYC), summing to 34 s.", "r²SCAN single point with band energies, 2 runs (8 atoms, 8×8×8 k-mesh, bands at 320 k-points): 9 s each on 16 vCPUs (AMD EPYC).", "BoltzTraP2, band interpolation and Boltzmann transport, 3 runs (8 atoms): from 11 s (5 bands, 195 irreducible k-points) to 15 s (5 bands, 84 irreducible k-points) on 4 vCPUs (Intel Xeon), summing to 38 s.", "Together these used 9.6 vCPU-minutes."]}}